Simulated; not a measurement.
{"formula": "GaSbTe2", "space_group": "R-3m", "property": "Mössbauer parameters", "of": {"nucleus": "121Sb"}, "method": {"name": "r²SCAN+rVV10", "program": "dft", "known_error": "In our tests its isomer shifts missed 16 measured ones by 0.5 mm/s on average, and its quadrupole couplings missed 83 measured ones of various elements, three of them Sb's, by 10% in the median."}, "notes": ["The parameters are for atoms at rest. Velocities are for the γ ray of 37.13 keV. The coupling is eQVzz, for the ground level's tabulated quadrupole moment Q of −543 mb (Stone, IAEA, INDC(NDS)-0833, 2021).", "The isomer shift is against InSb, from the density at the nucleus by a straight line that is fitted to the measured shifts of 16 sites. In our tests that line put InSb itself at +0.47 mm/s, and not at zero. How well it ranks similar crystals hasn't been tested.", "Spin–orbit coupling is left out, which can move the gradients at and beside Sb and Te. In our tests it moved some heavy elements' by next to nothing, and Bi's in Bi₂Se₃ by over half."], "caution": "Some of these results are doubtful; see the notes after them.", "structure": {"cell": {"a": 4.338, "c": 21.203}, "sites": [["Ga", "3a", 0, 0, 0], ["Sb", "3b", 0, 0, 0.5], ["Te", "6c", 0, 0, 0.2525]], "relaxed_in": "r²SCAN+rVV10", "starting_structure": "a calculated one from the Alexandria database"}, "values": {"sites": {"Sb": {"isomer_shift_mm_per_s": -5.94, "quadrupole_coupling_mm_per_s": -0.38, "Vzz_1e21_V_per_m2": 0.86, "asymmetry": 0, "Vzz_axis": "along c"}}}, "ground_state": {"method": "r²SCAN+rVV10", "program": "dft", "energy_above_hull_meV_per_atom": 136, "magnetic_order": "none"}, "notes_on_the_results": {"notes": ["At Sb, a coarser mesh of k-points changes the quadrupole coupling by 0.03 mm/s.", "By Löwdin's projections, Sb's valence shell holds 1.93 s and 2.80 p electrons, of which the p orbital along the axis of Vzz holds 0.92 electrons, and the two across it 0.94 each on average. These counts move charge from anions to cations, so they compare only between sites with like neighbours, and to about 0.03 electron. In our tests an imbalance of under 0.2 electron followed the gradient poorly. In a few test crystals an s electron was worth about −19 mm/s of shift, and a p electron +1.", "The remaining notes are on the crystal's structure and ground state.", "The ground state's bands, in r²SCAN+rVV10, touch or overlap only slightly, and that functional can close a real gap."]}, "run_times": {"this_property": ["r²SCAN+rVV10 single point with electric field gradients, 2 runs (4 atoms): 10 s (4,000 k-points) and 14 s (8,788 k-points) on 16 vCPUs (AMD EPYC).", "r²SCAN+rVV10 single point (4 atoms, 2,048 k-points): 21 s on 4 vCPUs (AMD EPYC).", "Together these used 7.8 vCPU-minutes."]}}